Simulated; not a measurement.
{"formula": "MgAl2O4", "space_group": "R3m", "property": "band gap under pressure", "method": {"name": "r²SCAN, from cells of slightly less and more volume with the shape and atoms relaxed, at 0 K", "program": "dft", "known_error": "In our tests of r²SCAN on nine mostly stiff crystals without moments, the gap's dE/d ln V was on average 1.0 eV from the measured one and its dE/dP 7 meV per GPa, though a soft crystal's error per GPa can be many times that."}, "notes": ["The remaining notes are on the crystal's structure and ground state.", "The gap in r²SCAN is typically 20 to 30% too narrow, by our tests."], "values": {"gap_slope_with_pressure_meV_per_GPa": 41.4, "gap_slope_with_log_volume_eV": -8.27, "least_direct_gap_slope_with_log_volume_eV": -8.23, "hydrostatic_bulk_modulus_GPa": 200}, "measured": ["Measured on MgAl2O4 (Fd-3m): bulk modulus 196.9 GPa (adiabatic).", "Measured on MgAl2O4 (normal spinel, Fd-3m): bulk modulus 193 GPa (literature compression study).", "Measured on MgAl2O4 (spinel, Fd-3m): bulk modulus 192 GPa (single crystal, 300 K, high-pressure single-crystal X-ray diffraction)."], "structure": {"cell": {"a": 5.71, "c": 70.061}, "sites": [["Mg", "3a", 0, 0, 0], ["Mg", "3a", 0, 0, 0.0481], ["Mg", "3a", 0, 0, 0.1238], ["Mg", "3a", 0, 0, 0.1991], ["Mg", "3a", 0, 0, 0.2494], ["Mg", "3a", 0, 0, 0.4484], ["Mg", "3a", 0, 0, 0.5994], ["Mg", "3a", 0, 0, 0.6489], ["Mg", "3a", 0, 0, 0.7234], ["Mg", "3a", 0, 0, 0.8493], ["Al", "3a", 0, 0, 0.3243], ["Al", "3a", 0, 0, 0.4001], ["Al", "3a", 0, 0, 0.5247], ["Al", "3a", 0, 0, 0.7995], ["Al", "3a", 0, 0, 0.9245], ["Al", "9b", 0.167, 0.833, 0.5577], ["Al", "9b", 0.1667, 0.8333, 0.9577], ["Al", "9b", 0.1691, 0.8309, 0.1577], ["Al", "9b", 0.1694, 0.8306, 0.3573], ["Al", "9b", 0.1712, 0.8288, 0.7575], ["O", "3a", 0, 0, 0.0762], ["O", "3a", 0, 0, 0.1707], ["O", "3a", 0, 0, 0.2769], ["O", "3a", 0, 0, 0.3741], ["O", "3a", 0, 0, 0.4768], ["O", "3a", 0, 0, 0.5715], ["O", "3a", 0, 0, 0.6761], ["O", "3a", 0, 0, 0.7732], ["O", "3a", 0, 0, 0.8769], ["O", "3a", 0, 0, 0.9717], ["O", "9b", 0.1485, 0.8515, 0.3065], ["O", "9b", 0.1477, 0.8523, 0.5069], ["O", "9b", 0.1487, 0.8513, 0.9066], ["O", "9b", 0.1528, 0.8472, 0.1055], ["O", "9b", 0.1539, 0.8461, 0.7049], ["O", "9b", 0.1698, 0.8302, 0.8091], ["O", "9b", 0.1734, 0.8266, 0.4092], ["O", "9b", 0.1844, 0.8156, 0.2085], ["O", "9b", 0.1849, 0.8151, 0.6084], ["O", "9b", 0.1874, 0.8126, 0.0085]], "relaxed_in": "r²SCAN", "starting_structure": "a calculated one from the Materials Project"}, "ground_state": {"method": "r²SCAN", "program": "dft", "energy_above_hull_meV_per_atom": 16, "band_gap_eV": 5.27, "magnetic_order": "none"}, "notes_on_the_results": {"notes": ["With 2% less and more volume (steps of 0.02 in ln V), and the shape and atoms relaxed, the pressure changes by +4.16 and −3.83 GPa, which is a bulk modulus of 200 GPa. Each 1% of volume changes a by 0.33% and c by 0.34%.", "The r²SCAN gap changes by +168 meV when squeezed and by −163 meV when stretched, so dE/d ln V is −8.27 eV and dE/dP is 41.4 meV per GPa.", "The least direct gap changes by +167 meV when squeezed and by −162 meV when stretched, so its dE/d ln V is −8.23 eV and its dE/dP is 41.2 meV per GPa.", "The remaining notes are on the crystal's structure and ground state.", "The crystal lies 16 meV per atom above another structure of this formula, a measured one (COD 9005807) in space group Fd-3m."]}, "run_times": {"this_property": ["r²SCAN relaxation in a fixed cell, 5 runs (70 atoms, 100 k-points): from 38 s (2 steps) to 2.2 min (5 steps) on 16 vCPUs (Intel Xeon), summing to 5.8 min.", "r²SCAN single point with band energies, 3 runs (70 atoms, 16 k-points): from 13 s to 30 s (both of those: bands at 15 k-points) on 16 vCPUs (Intel Xeon), summing to 59 s.", "Together these used 1.8 vCPU-hours."]}}